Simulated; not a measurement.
{"formula": "ZnInSnSe4", "space_group": "Imma", "property": "electric field gradients and quadrupole couplings", "method": {"name": "r²SCAN+rVV10", "program": "dft", "known_error": "In our tests on 74 crystals, 83 quadrupole couplings of various elements lay typically 10% from the measured ones, and within 25% four times in five, though small ones can be far off."}, "notes": ["The gradients are for atoms at rest. Vzz is the tensor's principal value of largest size. A coupling is the size of eQVzz/h, for the isotope's tabulated quadrupole moment Q (Stone, IAEA, INDC(NDS)-0833, 2021). A site's number counts its element's sites in the structure's order.", "Spin–orbit coupling is left out, which can move the gradients at and beside In and Sn. In our tests it moved some heavy elements' by next to nothing, and Bi's in Bi₂Se₃ by over half."], "caution": "Some of these results are doubtful; see the notes after them.", "values": {"sites": {"Zn": {"Vzz_1e21_V_per_m2": 0.69, "asymmetry": 0.23, "isotope": "67Zn", "quadrupole_coupling_size_MHz": 2.03, "highest_NQR_line_MHz": 0.602}, "In": {"Vzz_1e21_V_per_m2": 1.66, "asymmetry": 0.36, "Vzz_axis": "towards a neighbouring Se", "isotope": "115In", "quadrupole_coupling_size_MHz": 31.0, "highest_NQR_line_MHz": 5.11}, "Sn": {"Vzz_1e21_V_per_m2": 0.95, "asymmetry": 0.44}, "Se1": {"Vzz_1e21_V_per_m2": 11.2, "asymmetry": 0.23}, "Se2": {"Vzz_1e21_V_per_m2": 8.16, "asymmetry": 0.18}}}, "structure": {"cell": {"a": 7.784, "b": 7.965, "c": 11.342}, "sites": [["Zn", "4e", 0, 0.25, 0.6271], ["In", "4a", 0, 0, 0], ["Sn", "4c", 0.25, 0.25, 0.25], ["Se", "8h", 0, 0.0024, 0.7561], ["Se", "8i", 0.2433, 0.25, 0.0024]], "relaxed_in": "r²SCAN+rVV10", "starting_structure": "a calculated one from the Alexandria database"}, "ground_state": {"method": "r²SCAN+rVV10", "program": "dft", "energy_above_hull_meV_per_atom": 82, "magnetic_order": "none"}, "notes_on_the_results": {"notes": ["By Löwdin's projections, In's p orbital along the axis of Vzz holds 0.53 electrons, and the two across it 0.54 each on average. These counts move charge from anions to cations, so they compare only between sites with like neighbours, and to about 0.03 electron. In our tests an imbalance of under 0.2 electron followed the gradient poorly.", "At Zn, Sn, Se1 and Se2, a coarser mesh of k-points may change the gradient by up to a quarter, or by 0.04 × 10²¹ V/m² where it is small."]}, "run_times": {"this_property": ["r²SCAN+rVV10 single point with electric field gradients, 2 runs (14 atoms): 14 s (300 k-points) and 17 s (8×8×8 k-mesh) on 16 vCPUs (AMD EPYC).", "r²SCAN+rVV10 single point (14 atoms, 300 k-points): 20 s on 16 vCPUs (AMD EPYC).", "Together these used 14 vCPU-minutes."]}}